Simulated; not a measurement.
{"material": "amorphous La₄₀Al₃₈Ge₂₂ oxide", "family": "optical oxide films and glasses", "design": {"base": "Ge", "second": "La", "second_percent": 40, "third": "Al", "third_percent": 38, "fourth": null, "fourth_percent": 0}, "nominal_atomic_percent": {"Al": 14.56, "Ge": 8.43, "La": 15.33, "O": 61.69}, "method": "The learned potential PET-MAD-S 1.6 cooled 6 melts of about 100 atoms (starting temperature 3500 to 4400 K) at 77 to 96 K/ps, with its pressure corrected to DFT's, to 45% of their starting temperature, and then to 300 K in a few ps. r²SCAN+rVV10 then relaxed each glass's atoms and volume at 0 K. Springs kept the hot anions from pairing. So fast a quench leaves more disorder than a real glass has, and the composition may really crystallise or unmix. VASP then calculated the cells in r²SCAN+rVV10 at one k-point, without spin. A cell counts as relaxed if no force is over 0.15 eV/Å. A learned potential proposes how the ions follow a strain or a field, and directions in which it slides are pinned. That can leave one cell's modulus a fifth too high. The moduli are Voigt's averages, an upper bound. Neighbours are counted within 1.32 times the cation's usual distance to its three nearest anions, and their means are over the cations. The mean bond length averages each kind of bond's median. The formation energy is from the elements' crystals and molecules, whose runs had their own cutoff and k-meshes, with no correction. The electrons' responses are plain r²SCAN's. The spectrum is of independent electrons on a finer mesh, with the empty bands raised by HSE06's shift. Tauc's line is fitted where α is 30,000 to 200,000 per cm, and no gap is given where it ends well below the cells' lowest transitions. The index is at 633 nm, from ε∞ in a finite field, with that spectrum's dispersion.", "check_against_measurements": {"summary": "Against measurements on dense films and bulk glasses of oxides and oxynitrides, this method's mean error, and its root-mean-square error in a change, were: density 1% low and 5% (45 cases); Young's modulus 18% low and 21% (29 cases); index 1% high and 3% (34 cases); dielectric constant κ 3% low and 37% (76 cases); Tauc gap 13% low and 23% (31 cases, and 1 with no value). Over amorphous materials of all sorts, they were 1% high and 2% for 50 bond lengths, and 1% high and 13% for 53 coordination numbers. No formation energy or thermal conductivity was compared.", "properties": {"density": {"bar": "met", "least_change_taken_as_resolved": "12%"}, "Young's modulus": {"bar": "missed, with an error in a change of 21% (23% among films), against a bar of 11% and 64% for predicting no change", "least_change_taken_as_resolved": "26%"}, "refractive index": {"bar": "missed, with an error in a change of 4.1% among films, against a bar of 3.5% and 19% for predicting no change", "least_change_taken_as_resolved": "7%"}, "dielectric constant κ": {"bar": "missed, with an error in a change of 37% (45% among films), against a bar of 15% and 90% for predicting no change", "least_change_taken_as_resolved": "57%"}, "Tauc gap": {"bar": "missed, with an error in a change of 23%, against a bar of 9% and 39% for predicting no change", "least_change_taken_as_resolved": "26%"}, "mean bond length": {"bar": "missed, with an error in a change of 2.7% among films, against a bar of 2% and 22% for predicting no change", "least_change_taken_as_resolved": "4%"}, "mean coordination number": {"bar": "missed, with an error in a change of 13% (15% among films), against a bar of 10% and 69% for predicting no change", "least_change_taken_as_resolved": "17%"}}}, "density_g_per_cm3": {"mean": 4.829, "standard_error": 0.085, "cells": 6}, "youngs_modulus_gpa": {"mean": 88.321, "standard_error": 3.833, "cells": 6}, "refractive_index": {"mean": 1.834, "standard_error": 0.018, "cells": 4}, "static_dielectric_constant": {"mean": 12.976, "standard_error": 0.492, "cells": 4}, "tauc_gap_ev": {"mean": 5.565, "standard_error": 0.062, "cells": 4}, "mean_coordination": {"mean": 5.424, "standard_error": 0.103, "cells": 6}, "mean_bond_length_angstrom": {"mean": 2.167, "standard_error": 0.011, "cells": 6}, "formation_energy_ev_per_atom": {"mean": -3.106, "standard_error": 0.01, "cells": 6}, "reuss_lower_bound_on_youngs_modulus_gpa": 82.514, "neighbours": {"Al": {"O": {"number": 4.284, "median_distance_angstrom": 1.777}}, "Ge": {"O": {"number": 4.137, "median_distance_angstrom": 1.766}}, "La": {"O": {"number": 7.228, "median_distance_angstrom": 2.515}}, "O": {"Al": {"number": 1.013, "median_distance_angstrom": 1.777}, "Ge": {"number": 0.567, "median_distance_angstrom": 1.766}, "La": {"number": 1.788, "median_distance_angstrom": 2.515}}}, "spectrum": {"note": "Near and below the gap it includes the defect states that so fast a quench leaves.", "photon_energy_ev": [4.6, 5.1, 5.6, 6.1, 6.6, 7.1, 7.6, 8.1, 8.6], "epsilon_2": [0.0, 0.015, 0.072, 0.236, 0.606, 1.499, 2.443, 2.873, 3.187]}, "notes_on_the_results": {"remarks": ["HSE06's highest filled and lowest empty levels at Γ, which may be a defect's, lie 4.95, 4.70, 5.07, 4.97 eV apart in the cells. It puts the six levels on each side of the gap 1.30 eV further apart, on average, than r²SCAN does.", "Tauc's line is fitted to the cells' mean r²SCAN spectrum of independent electrons, raised by that much, where α is 30,000 to 200,000 cm⁻¹. α first reaches 10,000 cm⁻¹ at 5.65 eV and 100,000 cm⁻¹ at 6.65 eV.", "The cells' own indices are 1.820, 1.886, 1.818, 1.810, and those cells' mean density is 4.760 g/cm³."]}, "run_times": ["melt and quench on the learned potential PET-MAD-S 1.6 (with VASP's single points, to correct its pressure), 6 runs (99 to 102 atoms): 7,802 to 11,258 s each on 4 vCPUs (AMD EPYC).", "r²SCAN+rVV10 relaxation in VASP, 6 runs (99 to 102 atoms): 672 to 7,399 s each on 16 vCPUs (AMD EPYC).", "r²SCAN response to a field in VASP, 4 runs (99 to 102 atoms): 1,150 to 3,312 s each on 16 vCPUs (AMD EPYC, Intel Xeon).", "r²SCAN+rVV10 force constants in VASP, 4 runs (99 to 102 atoms): 1,756 to 2,654 s each on 16 vCPUs (AMD EPYC).", "r²SCAN+rVV10 elastic constants in VASP, 6 runs (99 to 102 atoms): 2,235 to 8,581 s each on 16 vCPUs (AMD EPYC, Intel Xeon).", "HSE06 levels in VASP, 4 runs (99 to 102 atoms): 271 to 465 s each on 16 vCPUs (AMD EPYC, Intel Xeon).", "r²SCAN optical spectrum in VASP, 4 runs (99 to 102 atoms): 758 to 1,838 s each on 16 vCPUs (AMD EPYC, Intel Xeon)."]}